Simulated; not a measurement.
{"formula": "NaCuO", "space_group": "I4/mmm", "property": "large polarons", "method": {"name": "r²SCAN, by Fröhlich's model and Feynman's solution of it, from the band masses, the Born charges and the vibrations at Γ", "program": "our DFT code", "known_error": "In our tests on six simple semiconductors and halides, the electrons' coupling lay within 20% of the value that follows from measurements in five (listed by Devreese, arXiv:cond-mat/0004497) and was half of it in CuCl (whose measured phonon we took from memory), and holes, edges of d or f bands and compounds of Pb, Bi or Po weren't tested."}, "notes": ["Masses are in electron masses, at the polar phonons' energy from each band edge, and α is the Fröhlich coupling. The model leaves out short-range forces, which can trap a carrier whatever its α.", "Here k is in the reciprocal vectors of the cell that is given.", "The remaining notes are on the crystal's structure and ground state.", "r²SCAN puts Cu's and Ag's filled d levels too high, so such a compound's gap is typically 0.8 to 1.5 eV too narrow, and can close."], "values": {"electron_frohlich_coupling": 1.2, "electron_polaron_binding_meV": 48, "electron_polaron_mass_m_e": 0.83, "hole_frohlich_coupling": null, "hole_polaron_binding_meV": null, "hole_polaron_mass_m_e": null, "mean_longitudinal_polar_phonon_meV": 40}, "structure": {"cell": {"a": 8.748, "c": 4.665}, "sites": [["Na", "8i", 0.3268, 0, 0], ["Cu", "8h", 0.3511, 0.3511, 0], ["O", "8j", 0.2052, 0.5, 0]], "relaxed_in": "r²SCAN", "starting_structure": "a measured one from the Crystallography Open Database"}, "ground_state": {"method": "r²SCAN", "program": "our DFT code", "energy_above_hull_meV_per_atom": 0, "magnetic_order": "none"}, "repeats": [{"of": "large polarons", "report": ["Where the record gives no value, any figure that this repeat has for it isn't a value either.", "Large polarons: repeated with the electronic permittivity and Born charges from finite fields in VASP with r²SCAN, and the bands from VASP, at its own edges.", "ε∞ is 4.33 and ε₀ is 6.30, and 1/ε∞ − 1/ε₀, as a mean over directions, is 0.0721. The longitudinal polar modes that screen most lie between 20 and 81 meV. One mean stands for them only roughly.", "Electrons, at Γ: the conductivity mass is 0.65, and α uses ⟨√m⟩² = 0.73. With a mean phonon of 40 meV, α is 1.18 and the length √(ħ/2mω) is 11.5 Å. The polaron is bound by 47.4 meV, and its mass is 0.83. With the band's anisotropy, the coupling is taken to add to the mass as α = 1.33 would in a round band. By direction and band, the masses run from about 0.48 to 2.3 or more, so one mass stands for them only roughly. Another valley at a point near k = (0, 0, 0.49), 0.06 eV further from the gap, is left out.", "Holes, at the zone-boundary point k = (1, 0, 0): the conductivity mass is 3.7, and α uses ⟨√m⟩² = 3.7. With a mean phonon of 40 meV, α is 2.65 and the length √(ħ/2mω) is 5.0 Å. The polaron is bound by 110 meV, and its mass is 6.4. So heavy a carrier, with so short a length, may really be a small polaron, which this model doesn't describe. Another valley at the zone-boundary point k = (0.5, 0.5, 0), 0.06 eV further from the gap, is left out."]}], "notes_on_the_results": {"notes": ["ε∞ is 4.35 and ε₀ is 6.40, and 1/ε∞ − 1/ε₀, as a mean over directions, is 0.0734. The longitudinal polar modes that screen most lie between 20 and 80 meV. One mean stands for them only roughly.", "Electrons, at Γ: the conductivity mass is 0.65, and α uses ⟨√m⟩² = 0.72. Summed over the polar modes, α is 1.20, and with a mean phonon of 39 meV the length √(ħ/2mω) is 11.6 Å. The polaron is bound by 47.8 meV, and its mass is 0.83. With the band's anisotropy, the coupling is taken to add to the polaron's mass as α = 1.35 would in a round band. By direction and band, the masses run from about 0.48 to 2.2 or more, so one mass stands for them only roughly. Another valley at a point near k = (0, 0, 0.49), 0.06 eV further from the gap, is left out.", "Holes, at the zone-boundary point k = (1, 0, 0): the conductivity mass is 3.7, and α uses ⟨√m⟩² = 3.8. Summed over the polar modes, α is 2.72, and with a mean phonon of 40 meV the length √(ħ/2mω) is 5.1 Å. The polaron is bound by 112 meV, and its mass is 6.5. So heavy a carrier, with so short a length, may really be a small polaron, which this model doesn't describe. None of these numbers for the holes counts as a value, since in r²SCAN another valley at the zone-boundary point k = (0.5, 0.5, 0), or a flat stretch of the band, lies within 0.05 eV of their edge, and the model leaves that out."]}, "run_times": {"this_property": ["Our DFT code, r²SCAN DFPT Γ-point phonons, permittivity and Born charges with their ground state (12 atoms, 81 k-points, further k-points of its own for the field's response): 28 s on 16 vCPUs (AMD EPYC).", "Our DFT code, r²SCAN single point with band energies, 6 runs (12 atoms, 48 k-points): from 6 s (bands at 10 k-points) to 12 s (bands at 49 k-points) on 4 vCPUs (AMD EPYC), summing to 49 s.", "Together these used 11 vCPU-minutes."]}}